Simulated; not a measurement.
{"film": "amorphous silicon oxycarbide with 9% C and no H", "guest": "Co", "method": "Plane-wave PAW DFT in our DFT code, at Γ, in fixed periodic cells with one added atom of the guest. Many starts were proposed by a learned potential, and r²SCAN found every structure here, with a cutoff of 330 eV, coarse grids and a held total spin. Energies are single points at those structures, with a free spin and the program's search for lower electronic states, in r²SCAN, r²SCAN+rVV10 and PBEsol at 570 eV, and in HSE06 and DD-PBE0 at 510 eV. (The cutoffs are smooth, and the program's warnings quote their upper ends, 10% higher.) Another method may prefer another site, spin or path than r²SCAN's. DD-PBE0 is PBE0 with 1/ε∞ of exact exchange, here 0.39. A full shell with a wide gap was tested for a magnetic state only in r²SCAN. There is no spin–orbit coupling, and no thermal or zero-point term. A cell's highest filled and lowest empty Kohn–Sham levels are given where they lie at the guest, shifted for its images, which can put them outside the gap.", "cells": "The film is modelled by 5 periodic cells, with no surface, which were chosen from 12 for a low energy and a wide gap. Each was built from chosen groups, with no dangling bond, by Wooten, Winer and Weaire's bond switching on our own rough springs, at a chosen 2.3 g/cm³, so its chemistry is assumed, and a deposited film has more defects. The learned potential PET-MAD-S 1.6 then relaxed each, with or without a brief anneal, and kept whichever of 50 or more local disturbances lowered it, and r²SCAN+rVV10 relaxed it to zero stress. This record uses 3 of them.", "check_against_measurements": "We found no measured energy of solution or charge level to check these against. Ten ions' bonds in silica, two silicate glasses and As₂Se₃ were a mean of 3.7% from those in X-ray absorption, and mostly too long, which missed our mark of 3%. The measured ions have compensating charges nearby, which these lack, and six are in a glass of another composition.", "known_errors": "Cells scatter by a median 0.14 eV, and in 10 trials another seed's first search moved the stablest energy by a mean of 0.15 eV (each about 6% of a typical one), and at worst by 0.65 eV. In cells four times as large, 9 energies at charge +1 moved by a mean of 0.02 eV (about 1%), 16 at +2 by 0.10 eV (2%), and 10 at higher charges by 0.25 eV (5%), and at worst by 0.53 eV. About a tenth of charged sites have a potential that is centred away from the guest, and can be further off. VASP's r²SCAN, at the same structures, differed from 21 energies of solution by a mean of 0.04 eV (1.5%). A search twice as hard found a site over 0.1 eV lower for 16 of 81 charges, and ended that much higher for 3. Real films have rarer and deeper sites, and other defects, than a few small cells do, and their density may differ.", "film_alone": {"atoms_in_a_cell": {"Si": 42, "C": 10, "O": 64}, "density_g_per_cm3": 2.38, "r²SCAN_permittivity_at_Γ_as_a_median_of_three_cells": {"static": 4.67, "optical": 2.57}, "gap_at_Γ_eV": {"r²SCAN": 5.34, "r²SCAN+rVV10": 5.29, "PBEsol": 4.69, "HSE06": 6.15, "DD-PBE0": 8.11}}, "definitions": "An energy of solution is that of moving one atom from its own crystal (ferromagnetic hcp Co, relaxed in each semilocal method on a dense mesh), or from the vacuum, to the lowest site found in a cell. Any electrons go to or from the middle of that method's gap. A real contact sets another Fermi level, and each eV higher adds the charge × 1 eV, so a negative energy needn't mean that the metal dissolves. A charge is the whole cell's, and needn't be the guest's oxidation state. Its images are corrected by Kumagai and Oba's scheme. Charges from −1 to +3 were tried. A learned potential relaxed over 100 starts in a cell, in its voids and its bonds, and at each charge r²SCAN relaxed the lowest few and some others. In cell 3 r²SCAN also started from low sites found there for Fe. The guest replaces no atom, so a slow reaction with the film could end lower. A charge has values only if r²SCAN leaves no loose electron, hole or spin in the film in at least half of the cells, though the film's own bonds may take up or give a pair of electrons. A level under 0 or over the gap lies in a band. Two of the film's atoms count as bonded up to 0.33 Å over their covalent radii's sum, unless both are Si, Ge, B or P and they share two or more N, O or C neighbours. A bond is listed as broken or made only if their distance also changes by over 0.5 Å, and a metal's contacts with metals, Si or Ge aren't listed.", "stablest_charge_at_mid-gap": {"r²SCAN": "0", "r²SCAN+rVV10": "0", "PBEsol": "0", "HSE06": "+1", "DD-PBE0": "+1"}, "its_mean_energy_of_solution_eV": {"from_its_crystal": {"r²SCAN": 2.26, "r²SCAN+rVV10": 2.26, "PBEsol": 3.05}, "from_the_free_atom": {"r²SCAN": -2.36, "r²SCAN+rVV10": -2.63, "PBEsol": -2.77, "HSE06": -1.76, "DD-PBE0": -1.63}}, "references'_moments_μB": {"the_free_atom": 3.0, "an_atom_of_its_crystal": {"r²SCAN": 1.8, "r²SCAN+rVV10": 1.7, "PBEsol": 1.6}}, "mean_charge_levels_over_the_valence_edge_eV": {"r²SCAN": {"+2/+1": 1.3, "+1/0": 2.49, "0/−1": 3.65}, "r²SCAN+rVV10": {"+2/+1": 1.31, "+1/0": 2.5, "0/−1": 3.65}, "PBEsol": {"+2/+1": 0.94, "+1/0": 2.08, "0/−1": 3.4}, "HSE06": {"+2/+1": 2.1, "+1/0": 3.15, "0/−1": 4.32}, "DD-PBE0": {"+2/+1": 3.47, "+1/0": 4.26, "0/−1": 5.59}}, "methods_agree_on": {"the_stablest_charge": false, "the_sign_from_its_crystal": true, "the_sign_from_the_free_atom": true}, "by_charge": {"−1": {"mean_from_its_crystal_eV": {"r²SCAN": 3.24, "r²SCAN+rVV10": 3.27, "PBEsol": 4.11}, "mean_from_the_free_atom_eV": {"r²SCAN": -1.38, "r²SCAN+rVV10": -1.63, "PBEsol": -1.71, "HSE06": -0.44, "DD-PBE0": 0.11}, "r²SCAN_lowest_sites": {"cell 1": {"from_its_crystal_eV": 3.18, "charge_correction_in_that_eV": 0.29, "film's_bonds_changed": {"broken": {"Si–O": 1}}, "neighbours_Å": "O 1.86, Si 2.17, O 2.38", "guest's_Bader_charge_e": 0.37, "cell's_moment_μB": 2.0, "guest's_Hirshfeld_moment_μB": 1.9, "highest_filled_level": {"over_the_film's_valence_edge_eV": 4.26, "share_on_the_guest": 0.88}, "atoms_within_3.6_Å_of_the_guest_xyz": "O 1.68 0.66 0.44; Si -1.25 -0.42 1.72; O -0.95 1.23 -1.80; Si 2.28 0.30 1.86; O -2.17 2.27 0.22; Si -1.31 2.69 -1.08; O -0.85 -1.63 2.85; O 1.25 0.21 3.15; O -2.88 -0.74 1.68; O 0.07 3.38 -0.61; C -1.43 1.23 2.90; Si -1.76 0.49 -3.02"}, "cell 2": {"from_its_crystal_eV": 3.78, "charge_correction_in_that_eV": 0.3, "film's_bonds_changed": {"broken": {"Si–O": 1}}, "neighbours_Å": "O 1.83, Si 2.18", "guest's_Bader_charge_e": 0.34, "cell's_moment_μB": 2.0, "guest's_Hirshfeld_moment_μB": 1.94, "highest_filled_level": {"over_the_film's_valence_edge_eV": 4.07, "share_on_the_guest": 0.89}, "lowest_empty_level": {"over_the_film's_valence_edge_eV": 5.87, "share_on_the_guest": 0.41}, "atoms_within_3.6_Å_of_the_guest_xyz": "O -0.37 1.27 1.27; Si -0.16 -0.08 -2.17; Si -1.55 2.15 0.70; O 1.39 -0.34 -2.84; O -1.42 2.80 -0.81; O 2.19 2.25 -1.07; O -2.99 1.36 0.71; C -1.21 -1.48 -2.95"}, "cell 3": {"from_its_crystal_eV": 2.77, "charge_correction_in_that_eV": 0.27, "film's_bonds_changed": {"broken": {"Si–C": 2}}, "neighbours_Å": "C 2.06, C 2.16, O 2.27, O 2.27", "guest's_Bader_charge_e": 0.66, "cell's_moment_μB": 2.0, "guest's_Hirshfeld_moment_μB": 1.87, "highest_filled_level": {"over_the_film's_valence_edge_eV": 4.19, "share_on_the_guest": 0.91}, "lowest_empty_level": {"over_the_film's_valence_edge_eV": 5.45, "share_on_the_guest": 0.01}, "atoms_within_3.6_Å_of_the_guest_xyz": "C 0.41 2.00 0.22; C -2.11 -0.19 -0.40; O 1.82 -0.82 1.07; O -0.49 -2.18 0.37; Si -0.04 1.81 1.98; Si -2.12 -1.85 0.20; Si -0.85 2.64 -0.90; Si -1.99 0.33 -2.12; Si -2.62 1.09 0.81; O -1.62 1.36 2.11; O -1.06 1.69 -2.24; O 0.79 0.69 2.87; Si 2.34 -2.25 0.49; Si 2.05 -0.30 2.68; Si 2.04 2.72 0.10; O 1.99 -2.55 -1.06; O -1.37 -0.86 -3.15"}}}, "0": {"mean_from_its_crystal_eV": {"r²SCAN": 2.26, "r²SCAN+rVV10": 2.26, "PBEsol": 3.05}, "mean_from_the_free_atom_eV": {"r²SCAN": -2.36, "r²SCAN+rVV10": -2.63, "PBEsol": -2.77, "HSE06": -1.69, "DD-PBE0": -1.43}, "r²SCAN_lowest_sites": {"cell 1": {"from_its_crystal_eV": 2.26, "film's_bonds_changed": {"broken": {"Si–O": 1}}, "neighbours_Å": "O 1.81, O 2.17, Si 2.33", "guest's_Bader_charge_e": 0.82, "cell's_moment_μB": 3.0, "guest's_Hirshfeld_moment_μB": 2.61, "highest_filled_level": {"over_the_film's_valence_edge_eV": 1.73, "share_on_the_guest": 0.39}, "lowest_empty_level": {"over_the_film's_valence_edge_eV": 3.45, "share_on_the_guest": 0.85}, "atoms_within_3.6_Å_of_the_guest_xyz": "O 1.60 0.58 0.63; O -0.86 1.14 -1.63; Si -1.24 -0.42 1.93; O -2.07 2.17 0.36; Si -1.25 2.65 -0.96; Si 2.33 0.24 2.02; O 0.14 3.30 -0.47; O -2.81 -0.71 1.66; Si -1.70 0.42 -2.89; O -0.82 -1.67 2.94; C -1.36 1.18 3.02; O 1.29 0.14 3.29"}, "cell 2": {"from_its_crystal_eV": 2.86, "film's_bonds_changed": {"broken": {"Si–C": 1}}, "neighbours_Å": "C 2.05, O 2.17, Si 2.18, O 2.22, O 2.28, Si 2.37", "guest's_Bader_charge_e": 0.29, "cell's_moment_μB": 1.0, "guest's_Hirshfeld_moment_μB": 1.21, "highest_filled_level": {"over_the_film's_valence_edge_eV": 2.08, "share_on_the_guest": 0.85}, "lowest_empty_level": {"over_the_film's_valence_edge_eV": 4.24, "share_on_the_guest": 0.38}, "atoms_within_3.6_Å_of_the_guest_xyz": "C 0.42 0.27 -1.99; O -1.97 -0.75 -0.51; Si 2.13 0.40 0.17; O -0.51 0.40 2.13; O -0.51 2.19 0.39; Si -1.43 0.10 -1.89; Si -1.34 1.78 1.73; O 2.20 0.65 1.82; Si 1.15 1.96 -2.00; Si 1.01 0.29 2.85; O 3.09 -0.87 -0.23; Si -1.23 2.89 -0.93; C -2.47 1.72 -1.50; C 2.69 1.86 -0.91; Si 1.49 -0.78 -3.13; O -2.91 1.64 1.31"}, "cell 3": {"from_its_crystal_eV": 1.67, "film's_bonds_changed": {"broken": {"Si–C": 2}}, "neighbours_Å": "C 2.06, O 2.10, C 2.13, O 2.22", "guest's_Bader_charge_e": 1.09, "cell's_moment_μB": 3.0, "guest's_Hirshfeld_moment_μB": 2.55, "highest_filled_level": {"over_the_film's_valence_edge_eV": 1.76, "share_on_the_guest": 0.28}, "lowest_empty_level": {"over_the_film's_valence_edge_eV": 3.3, "share_on_the_guest": 0.85}, "atoms_within_3.6_Å_of_the_guest_xyz": "C 0.30 2.02 0.24; O 1.68 -0.75 1.02; C -2.10 -0.09 -0.36; O -0.58 -2.11 0.37; Si -0.13 1.93 2.03; Si -2.22 -1.79 0.22; O 0.68 0.75 2.83; Si -2.10 0.41 -2.12; Si -0.96 2.73 -0.89; O -1.13 1.74 -2.21; O -1.70 1.42 2.11; Si -2.72 1.19 0.83; Si 2.26 -2.20 0.49; O 1.89 -2.48 -1.05; Si 1.99 -0.17 2.63; Si 1.95 2.79 0.11; O -1.46 -0.80 -3.11"}}}, "+1": {"mean_from_its_crystal_eV": {"r²SCAN": 2.44, "r²SCAN+rVV10": 2.4, "PBEsol": 3.32}, "mean_from_the_free_atom_eV": {"r²SCAN": -2.19, "r²SCAN+rVV10": -2.49, "PBEsol": -2.5, "HSE06": -1.76, "DD-PBE0": -1.63}, "r²SCAN_lowest_sites": {"cell 1": {"from_its_crystal_eV": 2.46, "charge_correction_in_that_eV": 0.35, "film's_bonds_changed": "none", "neighbours_Å": "O 2.08, O 2.09, O 2.18, O 2.20", "guest's_Bader_charge_e": 0.85, "cell's_moment_μB": 2.0, "guest's_Hirshfeld_moment_μB": 1.93, "highest_filled_level": {"over_the_film's_valence_edge_eV": 2.3, "share_on_the_guest": 0.9}, "atoms_within_3.6_Å_of_the_guest_xyz": "O -2.00 0.54 -0.12; O -0.30 -2.07 -0.04; O 0.74 0.31 2.03; O 0.71 1.95 -0.72; Si -2.85 -0.32 1.03; Si 0.15 -2.71 1.42; Si -0.51 -0.09 3.06; Si 2.37 0.57 2.11; Si -1.75 -2.76 -0.52; O -1.41 2.08 -2.16; Si 2.19 2.48 -0.25; O -2.19 -1.79 -1.75; O 2.66 1.74 1.07; Si -2.70 1.54 -1.28; Si -0.17 3.01 -1.66; C -2.28 0.42 2.58; O 3.11 -0.75 1.59"}, "cell 2": {"from_its_crystal_eV": 2.72, "charge_correction_in_that_eV": 0.35, "film's_bonds_changed": "none", "neighbours_Å": "O 1.92, O 2.05, O 2.12", "guest's_Bader_charge_e": 0.8, "cell's_moment_μB": 2.0, "guest's_Hirshfeld_moment_μB": 1.94, "highest_filled_level": {"over_the_film's_valence_edge_eV": 1.24, "share_on_the_guest": 0.93}, "lowest_empty_level": {"over_the_film's_valence_edge_eV": 3.99, "share_on_the_guest": 0.89}, "atoms_within_3.6_Å_of_the_guest_xyz": "O 1.39 0.91 0.97; O -2.05 -0.06 -0.04; O -0.55 -2.04 -0.09; Si -2.13 -1.73 0.32; Si 0.61 1.51 2.33; Si 2.97 0.43 1.35; Si 0.20 -3.28 0.75; Si -3.14 1.14 0.51; O -0.12 2.87 1.88; C -0.40 0.40 3.43; O 3.49 -0.06 -0.09; Si -0.82 -1.42 3.16"}, "cell 3": {"from_its_crystal_eV": 2.14, "charge_correction_in_that_eV": 0.31, "film's_bonds_changed": {"broken": {"Si–O": 1}, "made": {"Si–O": 1}}, "neighbours_Å": "O 1.87, O 2.00, O 2.25", "guest's_Bader_charge_e": 0.81, "cell's_moment_μB": 2.0, "guest's_Hirshfeld_moment_μB": 1.93, "highest_filled_level": {"over_the_film's_valence_edge_eV": 2.54, "share_on_the_guest": 0.89}, "atoms_within_3.6_Å_of_the_guest_xyz": "O -0.97 -1.57 -0.32; O 0.98 1.70 0.36; O -0.62 0.49 -2.11; O -0.32 -0.92 2.61; Si -0.09 2.96 0.03; O 1.13 -2.56 1.06; Si 2.43 1.67 1.24; Si -2.38 -2.15 -0.09; O 1.10 -1.26 -2.77; Si -1.64 1.76 -2.16; Si -0.36 -0.71 -3.17; O -0.85 2.90 -1.36; O 2.44 0.39 2.22; Si 0.55 -2.33 2.55; O -0.28 1.86 3.00; O -1.29 3.15 1.11"}}}, "+2": {"mean_from_its_crystal_eV": {"r²SCAN": 3.81, "r²SCAN+rVV10": 3.74, "PBEsol": 4.73}, "mean_from_the_free_atom_eV": {"r²SCAN": -0.82, "r²SCAN+rVV10": -1.16, "PBEsol": -1.09, "HSE06": -0.79, "DD-PBE0": -1.04}, "r²SCAN_lowest_sites": {"cell 1": {"from_its_crystal_eV": 3.99, "charge_correction_in_that_eV": 1.39, "film's_bonds_changed": "none", "neighbours_Å": "O 1.97, O 2.04, O 2.07, O 2.08", "guest's_Bader_charge_e": 1.43, "cell's_moment_μB": 3.0, "guest's_Hirshfeld_moment_μB": 2.71, "lowest_empty_level": {"over_the_film's_valence_edge_eV": 0.1, "share_on_the_guest": 0.89}, "atoms_within_3.6_Å_of_the_guest_xyz": "O -1.94 0.36 -0.08; O 0.76 1.76 -0.69; O -0.28 -2.05 0.08; O 0.70 0.13 1.96; Si -2.86 -0.49 1.09; O -1.35 1.89 -2.10; Si -0.49 -0.24 3.12; Si 0.21 -2.83 1.50; Si 2.38 0.40 2.13; Si 2.26 2.34 -0.21; Si -2.67 1.39 -1.24; O 2.66 1.58 1.11; Si -0.13 2.87 -1.64; O -2.12 -1.92 -1.70; Si -1.70 -2.88 -0.46; C -2.25 0.26 2.61"}, "cell 2": {"from_its_crystal_eV": 4.31, "charge_correction_in_that_eV": 1.26, "film's_bonds_changed": "none", "neighbours_Å": "O 1.96, O 1.97, O 2.03, O 2.07, O 2.18", "guest's_Bader_charge_e": 1.38, "cell's_moment_μB": 3.0, "guest's_Hirshfeld_moment_μB": 2.64, "lowest_empty_level": {"over_the_film's_valence_edge_eV": 0.64, "share_on_the_guest": 0.85}, "atoms_within_3.6_Å_of_the_guest_xyz": "O 0.83 1.47 1.00; O -1.38 0.20 -1.40; O 0.13 -0.63 1.92; O -0.62 -1.94 -0.38; O 1.76 -1.17 -0.54; Si 1.29 0.51 2.32; Si -1.58 -1.45 -1.65; Si 0.91 -2.63 -0.21; Si 3.06 -0.31 0.16; Si -2.35 1.57 -1.33; O -1.51 2.72 -0.57; Si 2.02 2.50 0.37; O 3.01 1.31 -0.18; C 2.82 -0.48 1.97"}, "cell 3": {"from_its_crystal_eV": 3.12, "charge_correction_in_that_eV": 1.31, "film's_bonds_changed": {"broken": {"Si–O": 1}, "made": {"Si–O": 1}}, "neighbours_Å": "O 1.81, O 2.05, O 2.19", "guest's_Bader_charge_e": 1.41, "cell's_moment_μB": 3.0, "guest's_Hirshfeld_moment_μB": 2.7, "lowest_empty_level": {"over_the_film's_valence_edge_eV": 0.68, "share_on_the_guest": 0.9}, "atoms_within_3.6_Å_of_the_guest_xyz": "O -1.04 -1.46 -0.28; O 0.87 1.82 0.38; O -0.68 0.64 -1.98; O -0.35 -0.65 2.51; O 1.10 -2.28 1.04; O 1.02 -1.06 -2.64; Si -0.13 3.17 0.06; Si -0.42 -0.53 -3.13; Si -2.49 -2.02 -0.09; Si 2.36 1.85 1.26; O 2.35 0.55 2.21; Si -1.70 1.94 -2.12; Si 0.49 -2.12 2.54; O -0.89 3.05 -1.32"}}}}, "charges_with_no_value": {"+3": "In r²SCAN a hole lies in the film, or in a new bond between its anions, in most or all of the cells."}, "doubts": ["Some of these results are doubtful; see the notes after them."], "notes_on_the_results": {"doubts": ["At charge 0 in cell 3, the state in PBEsol has a moment of about 1 μB, but the structure was found with 3.", "At charge 0, the cells' sites rank quite differently in PBEsol and DD-PBE0 than in r²SCAN, so the mean there is probably too high, and its levels unsure."]}, "run_times": ["the guest's starting places, by geometry alone, 3 runs: 11 to 12 s each on 4 vCPUs (AMD EPYC).", "relaxations with a learned potential, and not DFT, 30 runs (117 atoms): 3 to 24 s each on one shared H100.", "relaxations at each charge, in r²SCAN at the searches' cutoff, in our DFT code, 3 runs (117 atoms): 2,654 to 5,564 s each on 16 vCPUs (AMD EPYC, AMD EPYC 9755).", "single points in r²SCAN, then r²SCAN+rVV10, then PBEsol, with the search for lower states, in our DFT code, 15 runs (116 to 117 atoms): 46 to 1,815 s each on 8 vCPUs (AMD EPYC, AMD EPYC 9755, Intel Xeon).", "single points in HSE06, then DD-PBE0, with the search for lower states, in our DFT code, 3 runs (116 atoms): 15 to 24 s each on one H200.", "relaxations of the film with the guest taken out, in r²SCAN at the searches' cutoff, in our DFT code, 4 runs (116 atoms): 134 to 1,379 s each on 4 vCPUs (AMD EPYC 9755, Intel Xeon).", "single points in HSE06, then DD-PBE0, with the search for lower states, in our DFT code, 12 runs (117 atoms): 38 to 93 s each on one H100.", "relaxations at each charge, in r²SCAN at the searches' cutoff, in our DFT code, 5 runs (117 atoms): 277 to 1,590 s each on 4 vCPUs (AMD EPYC 9755).", "single points in r²SCAN, with the search for lower states, in our DFT code, 2 runs (116 atoms): 43 to 439 s each on 8 vCPUs (AMD EPYC 9755).", "the free atom in r²SCAN, in our DFT code (1 atoms): 367 s on 8 vCPUs (AMD EPYC).", "the free atom in r²SCAN+rVV10, in our DFT code (1 atoms): 169 s on 8 vCPUs (AMD EPYC).", "the free atom in PBEsol, in our DFT code (1 atoms): 37 s on 8 vCPUs (AMD EPYC).", "the free atom in HSE06, in our DFT code (1 atoms): 197 s on 8 vCPUs (AMD EPYC).", "the free atom in DD-PBE0, in our DFT code (1 atoms): 220 s on 8 vCPUs (AMD EPYC).", "the guest's own crystal, relaxed in r²SCAN, in our DFT code (2 atoms): 24 s on 8 vCPUs (AMD EPYC).", "the guest's own crystal, relaxed in r²SCAN+rVV10, in our DFT code (2 atoms): 17 s on 8 vCPUs (AMD EPYC).", "the guest's own crystal, relaxed in PBEsol, in our DFT code (2 atoms): 10 s on 8 vCPUs (AMD EPYC)."]}